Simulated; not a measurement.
{"formula": "Cu2NiPS4", "space_group": "I-4", "property": "magnetic ground state among collinear orders", "method": {"name": "r²SCAN", "program": "dft", "known_error": "On insulators without a U in our tests, it told rightly whether a magnet has a net moment or is an antiferromagnet in 124 of 135, missed measured ordered moments by 0.4 μB on average, and gave an order to 9 of 22 that really have none. Its competing phases and elements may have used any of our builds. Put on one zero, their energies agreed within 0.13 meV per atom in nine of ten, but about one magnetic run in fifty ended in another state."}, "notes": ["The moments are spins alone, and a site's is that within a sphere whose radius is about 0.4 of its atom's shortest bond."], "caution": "Some of these results are doubtful; see the notes after them.", "values": {"magnetic_order": "antiferromagnetic", "kind_of_order_is_decided_in_this_method": true, "net_moment_μB_per_formula_unit": 0.0, "site_moments_μB": {"Ni": [0.76, -0.76]}, "list_of_orders": [{"order": "parallel spins", "energy_meV_per_magnetic_atom": 0}, {"order": "spins opposed in 3/4 of the Ni–Ni pairs at 5.12 Å and half at 6.27 Å", "energy_meV_per_magnetic_atom": 7.8}, {"order": "spins opposed in half of the Ni–Ni pairs at 5.12 Å and half at 6.27 Å", "energy_meV_per_magnetic_atom": 12.8}, {"order": "the ground state's order (spins opposed in all of the Ni–Ni pairs at 5.12 Å and half at 6.27 Å)", "energy_meV_per_magnetic_atom": 13.9}]}, "structure": {"cell": {"a": 5.133, "c": 10.296}, "sites": [["Cu", "2a", 0, 0, 0], ["Cu", "2c", 0, 0.5, 0.25], ["Ni", "2b", 0, 0, 0.5], ["P", "2d", 0, 0.5, 0.75], ["S", "8g", 0.2298, 0.2611, 0.629]], "relaxed_in": "r²SCAN", "starting_structure": "a calculated one from the Alexandria database"}, "ground_state": {"method": "r²SCAN", "program": "dft", "energy_above_hull_meV_per_atom": 82}, "notes_on_the_results": {"notes": ["By their coarse meshes of k-points, the list's energies can be several meV off.", "Spins are opposed in all of the Ni–Ni pairs at 5.13 Å and in half at 6.30 Å. The spins form alternating (110) layers, 3.6 Å apart.", "This is the lowest state found from eight collinear starts. The list's distances and energies, per Ni, are from rougher runs with fewer k-points, on the structure to which parallel spins first relaxed. With the two compared states relaxed and with the full k-points, this state lies 6.0 meV per Ni below parallel spins. The list leaves out further states, from +32 up.", "The starting structure's symmetry leaves electrons in a partly filled degenerate level, which this order's lower symmetry splits. Parallel spins weren't found with the same distortion, so the small difference between the two may hold more than a coupling of the spins.", "In its magnetic order, a distortion strains the crystal by up to 2.8% and shifts atoms by up to 0.04 Å, which is averaged out in the structure that is given. Before that averaging, Ni has 4 S (2 at 2.21 and 2 at 2.24 Å).", "Calculated moments can open a gap as narrow as this crystal's in one that is really a metal, as r²SCAN's do in TaSe₂, though a real gap may also be wider."]}}